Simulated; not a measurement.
{"formula": "CaZn2N2", "space_group": "P-3m1", "property": "an insulator's gap by self-consistent GW, with excitons in the screening", "method": {"name": "QSGW with the vertex, starting from the crystal as relaxed in r²SCAN", "program": "VASP 6.6.1; our DFT code", "as_run": ["QSGW with the vertex, by VASP on top of our DFT code's G₀W₀, on the structure that r²SCAN relaxed in our DFT code, without spin–orbit coupling or phonons. Starting from HSE06, the levels and orbitals are iterated in both G and the screening, first plainly and then with the attraction between electrons and holes in the screening."], "by_quantity": ["band gap, least direct gap: QSGW with the vertex"], "in_general": "Quasiparticle self-consistent GW, with a vertex that adds the attraction between electrons and holes to its screening, and so removes most of plain QSGW's excess. A like method missed measured gaps by 0.3 eV on average over 101 crystals (Großmann and colleagues, 2025). Spin–orbit coupling and phonons, which both narrow gaps, are left out. Our DFT code calculates the first step and VASP the further cycles. Our own scripts extrapolate the first step in plane waves and k-points, add the cycles' change, corrected for their coarse mesh, and interpolate onto denser bands.", "caveats": ["The vertex's step is from 48 k-points, with 21 filled bands and 9 empty ones. The numerical error is about ±0.21 eV, its largest part from the vertex's bands and cycles."]}, "notes": ["QSGW with the vertex, by VASP on top of our DFT code's G₀W₀, on the structure that r²SCAN relaxed in our DFT code, without spin–orbit coupling or phonons. Starting from HSE06, the levels and orbitals are iterated in both G and the screening, first plainly and then with the attraction between electrons and holes in the screening.", "The attraction between electrons and holes makes the electrons screen more strongly, and that is what narrows the gap."], "values": {"band_gap_by_QSGW_with_the_vertex_in_eV": 2.44, "least_direct_gap_by_QSGW_with_the_vertex_in_eV": 2.44}, "structure": {"cell": {"a": 3.44, "c": 5.977}, "sites": [["Ca", "1a", 0, 0, 0], ["Zn", "2d", "1/3", "2/3", 0.3617], ["N", "2d", "1/3", "2/3", 0.7387]], "relaxed_in": "r²SCAN", "starting_structure": "a calculated one from the Materials Project"}, "notes_on_the_results": {"notes": ["Band gap by QSGW with the vertex: 2.44 eV, direct, at Γ.", "Between the two edge states HSE06 gives a gap of 1.89 eV, one step of GW from it gives 2.24, QSGW gives 2.66 and QSGW with the vertex gives 2.44."], "on_the_method": {"uncertainty_of_the_calculation": {"band gap": "0.21 eV"}}}, "run_times": {"this_calculation": ["Our DFT code, G₀W₀@HSE06 quasiparticle energies with their ground state (5 atoms, 144 k-points, 161 bands, 100 eV screening cutoff): 19 s on 4 vCPUs (AMD EPYC).", "Our DFT code, G₀W₀@HSE06 quasiparticle energies with their ground state (5 atoms, 288 k-points, 161 bands, 100 eV screening cutoff): 14 s on 16 vCPUs (AMD EPYC).", "Our DFT code, G₀W₀@r²SCAN quasiparticle energies with their ground state, 4 runs (5 atoms, 9 k-points): from 3 s (161 bands, 100 eV screening cutoff) to 12 s (1,143 bands, 400 eV screening cutoff) on 4 vCPUs (AMD EPYC), summing to 25 s.", "Our DFT code, r²SCAN single point with band energies, 2 runs (5 atoms, 196 k-points): 3 s (bands at 51 k-points) and 5 s (bands at 5 k-points) on 4 vCPUs."]}}